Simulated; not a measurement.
{"formula": "Ba3SrZn4", "space_group": "P4/mmm", "property": "Bader charges", "method": {"name": "r²SCAN, with Bader's analysis of the density", "program": "our DFT code", "known_error": "In our tests on over 100 crystals, our DFT code's and VASP's mean charges of an element differed by 0.01 e in the median, and by about 0.3 e at most, in perchlorates, where our DFT code's match a calculation with all the electrons."}, "notes": ["Sites are numbered by element in the order of the structure's list, and are given only where an element's atoms differ by 0.05 e or more.", "A Bader charge is not an oxidation state: in a salt it's usually smaller, and in an alloy it also counts how the atoms share the space.", "Our own script averages the atoms' charges, and gives any maximum of the density on a bond between two like atoms of a non-metal or metalloid to those atoms.", "Electrons between the atoms, as in an electride, count as an atom's unless the density has a maximum there."], "values": {"mean_charges_e": {"Ba": 1.04, "Sr": 1.24, "Zn": -1.09}, "charges_of_unlike_sites_e": {"Zn1": -1.04, "Zn2": -1.14}, "mean_basin_volumes_Å3": {"Ba": 31.1, "Sr": 22.5, "Zn": 36.4}}, "structure": {"cell": {"a": 4.025, "c": 16.121}, "sites": [["Ba", "1a", 0, 0, 0], ["Ba", "2g", 0, 0, 0.2552], ["Sr", "1b", 0, 0, 0.5], ["Zn", "2h", 0.5, 0.5, 0.1264], ["Zn", "2h", 0.5, 0.5, 0.3868]], "relaxed_in": "r²SCAN", "starting_structure": "a calculated one from the Alexandria database"}, "ground_state": {"method": "r²SCAN", "program": "our DFT code", "energy_above_hull_meV_per_atom": 38, "magnetic_order": "none"}, "run_times": {"this_property": ["Our DFT code, r²SCAN single point with Bader charges (8 atoms, 324 k-points): 21 s on 4 vCPUs (AMD EPYC)."]}}